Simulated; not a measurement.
{"formula": "YBi2O4Cl", "space_group": "P4/mmm", "property": "Seebeck coefficient against doping and temperature", "of": {"carriers": "holes"}, "method": {"name": "Boltzmann equation at a constant relaxation time, on r²SCAN's bands with spin–orbit coupling", "program": "The DFT code and BoltzTraP2 26.3.1", "known_error": "In our only tests with gaps over 1 eV in r²SCAN, on three oxides and TiCoSb, whose gaps reach 2.2 eV, it fell short of all 14 measured coefficients, typically by a third. Our checks add no k-points between the lines that a note describes, so a value can occasionally be off by several times what they show, above all where many bands cross near an edge, as in a supercell."}, "notes": ["Each mass is that of one parabolic band with as many holes and the same conductivity or Seebeck coefficient.", "The values without an axis are for grains of all orientations side by side.", "While one sign of carrier conducts, the coefficient depends on how the relaxation time changes with energy, and not on its length. The second set of values has scattering in proportion to the density of states, which in doped crystals missed measurements by more, nearly always falling short, and sometimes had the wrong sign.", "Doping only moves the Fermi level in the static crystal's bands, which is crude at 10²¹ per cm³. Phonon drag and polarons are left out, and whether the crystal can be so doped or so heated isn't calculated.", "The remaining notes are on the crystal's structure and ground state.", "The gap in r²SCAN is typically 20 to 30% too narrow, by our tests.", "With spin–orbit coupling a gap in r²SCAN is usually too narrow, so it needn't be nearer the real one than the gap without."], "values": {"net_doping_per_cm3": [1e+18, 1e+19, 1e+20, 1e+21], "seebeck_coefficient_microvolt_per_K": {"300 K": [577, 380, 192, 72], "600 K": [686, 489, 295, 138], "900 K": [755, 557, 361, 182]}, "seebeck_coefficient_with_scattering_by_density_of_states_microvolt_per_K": {"300 K": [525, 328, 143, 0], "600 K": [612, 414, 220, 55], "900 K": [676, 478, 283, 112]}, "seebeck_coefficient_by_axis_microvolt_per_K": {"a": {"300 K": [575, 378, 191, 72], "600 K": [687, 489, 296, 142], "900 K": [760, 562, 367, 190]}, "c": {"300 K": [582, 385, 198, 73], "600 K": [685, 487, 293, 126], "900 K": [740, 542, 345, 159]}}, "conductivity_over_relaxation_time_1e18_per_ohm_m_s": {"300 K": [0.027, 0.27, 2.6, 21], "600 K": [0.022, 0.22, 2.2, 18], "900 K": [0.018, 0.18, 1.8, 16]}, "conductivity_over_relaxation_time_by_axis_1e18_per_ohm_m_s": {"a": {"300 K": [0.029, 0.29, 2.8, 22], "600 K": [0.024, 0.24, 2.3, 19], "900 K": [0.02, 0.2, 1.9, 17]}, "c": {"300 K": [0.022, 0.22, 2.2, 19], "600 K": [0.019, 0.19, 1.9, 15], "900 K": [0.015, 0.15, 1.4, 12]}}, "undoped_seebeck_coefficient_microvolt_per_K": {"900 K": -582}, "undoped_seebeck_coefficient_with_scattering_by_density_of_states_microvolt_per_K": {"900 K": -932}, "undoped_seebeck_coefficient_by_axis_microvolt_per_K": {"a": {"900 K": -612}, "c": {"900 K": -478}}, "undoped_conductivity_over_relaxation_time_1e18_per_ohm_m_s": {"900 K": 0.00023}, "undoped_conductivity_over_relaxation_time_by_axis_1e18_per_ohm_m_s": {"a": {"900 K": 0.00027}, "c": {"900 K": 0.00015}}, "undoped_carriers_of_each_sign_per_cm3": {"900 K": 2400000000000000.0}, "fermi_level_below_the_valence_band_top_eV": {"300 K": [-0.11, -0.05, 0.02, 0.16], "600 K": [-0.28, -0.16, -0.04, 0.12], "900 K": [-0.49, -0.31, -0.13, 0.08]}, "conductivity_mass_in_electron_masses": {"300 K": [1.0, 1.0, 1.1, 1.3], "600 K": [1.3, 1.3, 1.3, 1.6], "900 K": [1.6, 1.6, 1.6, 1.8]}, "seebeck_mass_in_electron_masses": {"300 K": [1.9, 1.9, 1.9, 2.5], "600 K": [2.2, 2.2, 2.3, 2.7], "900 K": [2.5, 2.5, 2.5, 2.7]}, "highest_power_factor_over_relaxation_time_1e10_W_per_m_K2_s": {"300 K": 11, "600 K": 34, "900 K": 52}, "doping_at_that_power_factor_per_cm3": {"300 K": 1e+21, "600 K": 1e+21, "900 K": 1e+21}, "seebeck_coefficient_at_that_power_factor_microvolt_per_K": {"300 K": 72, "600 K": 138, "900 K": 182}, "with_a_coefficient_of_at_least_100_microvolt_per_K": {"highest_power_factor_over_relaxation_time_1e10_W_per_m_K2_s": {"300 K": 11}, "doping_at_that_power_factor_per_cm3": {"300 K": 3e+20}, "seebeck_coefficient_at_that_power_factor_microvolt_per_K": {"300 K": 127}}, "gap_of_these_bands_eV": 1.68}, "structure": {"cell": {"a": 3.86, "c": 8.981}, "sites": [["Y", "1a", 0, 0, 0], ["Bi", "2h", 0.5, 0.5, 0.2773], ["O", "4i", 0, 0.5, 0.1538], ["Cl", "1b", 0, 0, 0.5]], "relaxed_in": "r²SCAN", "starting_structure": "a measured one from the Crystallography Open Database"}, "ground_state": {"method": "r²SCAN", "program": "dft", "energy_above_hull_meV_per_atom": 0, "magnetic_order": "none"}, "notes_on_the_results": {"notes": ["The bands have a gap of 1.68 eV, against a gap of 1.87 eV without spin–orbit coupling.", "Within 0.3 eV of their top, the valence bands have maxima at R (2 valleys), at a point near k = (0.2, 0, 0) (4 valleys, 0.19 eV lower) and at M (one valley, 0.28 eV lower). Here k is in the reciprocal axes of the conventional cell. Valleys with a barrier of under 15 meV between them count as one. Where two bands cross, the interpolation can make the crossing look like a valley.", "The sums count the calculated bands' states within 1.2 eV of the band edges, with BoltzTraP2's limit on the Fermi function's argument (fd._FD_XMAX) set to 60. For the second set, our script finds the mean squared velocity at each energy in bins of 0.005 meV, on up to eight randomly shifted k-meshes.", "BoltzTraP2 interpolated the bands from 460 k-points that symmetry leaves distinct, and misses further points near the edges by about 1 meV. The crystal's lattice planes lie up to 9.0 Å apart, so each k-point near a band edge was put on a line of 12 across the zone, at right angles to those planes. As a check, the sums were repeated with lines of half as many, and with a Fourier series that is smoother from one line to the next, each time with other random shifts. That changes the given tables of Seebeck coefficients and conductivities by 2% or less, with a coefficient's size taken as at least 86 μV/K and at most 500.", "The undoped values hang on the gap, and the coefficient above all on the assumption that electrons and holes have the same relaxation time. At 900 K they hold only for a perfect crystal, since a real one's defects can outnumber so few carriers. At 300 and 600 K so few carriers cross the gap that they aren't given.", "The highest power factor is sought among the dopings of 10¹⁷ to 10²¹ per cm³ that give the coefficient the carriers' own sign, and leave the Fermi level within 0.5 eV of the gap. At 300, 600 and 900 K it is still rising at one of those limits. At 300 K its coefficient is under 100 μV/K in size, so the carriers' own conduction of heat would leave a poor thermoelectric."]}, "run_times": {"this_property": ["r²SCAN+SOC single point with band energies, 3 runs (8 atoms, 72 k-points): from 8 s (bands at 40 k-points) to 21 s (bands at 141 k-points) on 16 vCPUs (AMD EPYC), summing to 38 s.", "r²SCAN+SOC single point with band energies, 2 runs (8 atoms, 72 k-points): 1.9 min (bands at 136 k-points) and 1.9 min (bands at 135 k-points) on 4 vCPUs (Intel Xeon).", "BoltzTraP2, band interpolation and Boltzmann transport, 3 runs (8 atoms, 5 bands): from 9 s (460 irreducible k-points) to 12 s (302 irreducible k-points) on 4 vCPUs (Intel Xeon), summing to 32 s.", "BoltzTraP2, band interpolation and search for valleys (8 atoms, 5 bands, 195 irreducible k-points): 3 s on 4 vCPUs (AMD EPYC).", "Together these used 28 vCPU-minutes."]}}